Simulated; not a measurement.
{"material": "amorphous SiO₂/largely crystalline HfO₂ with an oxide layer of 75% Ba and 25% Y", "family": "dipole layers between amorphous silica and largely crystalline hafnia", "design": {"dopant": "Ba", "codopant": "Y", "share": 25}, "added_cations_1e14_per_cm2": {"Ba": 5.44, "Y": 1.81}, "method": "Learned potentials made this structure. NEP89 quenched the two films, and PET-MAD relaxed them, and then, with every mass set to 25 u, melted the middle of the stack at 5000 K, held it at 3200 K for 4.5 ps, cooled it to 1400 K in 9 ps and then to 100 K, and relaxed it. r²SCAN at 500 eV (PAW, Γ point, dipole correction) then relaxed it for up to 12 steps, towards 0.12 eV/Å. Atoms tagged 0 stayed where the potentials put them, and those tagged 2 moved as one body. The undoped stacks' and crystalline oxides' values were calculated beforehand in the DFT code, with the same PAW files. A threshold shift is the vacuum step of a blank, which is the same stack with a layer of HfO₂, less this stack's.", "check_against_measurements": "This method missed its check: for six elements, differences between mean shifts were 0.32 V off, where 0.25 was allowed and predicting no change gives 0.44. That supports a large change's direction, and not its size. The other quantities are unchecked. No measured shift was compared for Ba. Measured with Y alone, in other stacks: −0.14 V for 0.1 nm of its oxide, and −0.22 V for 0.7 nm (Zheng et al., IEEE Transactions on Electron Devices, 2022).", "limits": "There is no silicon channel, gate metal or fixed charge, and the layer was put at the interface by hand. The potentials have no explicit long-range electrostatics. PET-MAD's energies favour large dipoles more than r²SCAN's do, so it probably exaggerates differences between layers. The slab's free faces can set its gap. The melt's height is fixed by an assumed volume for each oxide, which the added thickness mostly repeats.", "note": "This is one small glass. Its step scatters from glass to glass by 0.6 to 1.2 V, depending on the layer, so only the mean of many is a prediction. A state's shares are as the DFT code divides it among the atoms, and another division would give other shares.", "zero_of_the_shifts": "The blank only adds HfO₂ to HfO₂, which should shift nothing, yet its vacuum step lies 0.26 ± 0.05 V from that of the stack with no layer, for an unknown cause. So the zero of these shifts is unsure by about that much, and those from the blank were mostly more negative than the measured ones.", "threshold_shift_of_all_cells_V": {"mean": -1.22, "standard_error": 0.086, "cells": 128, "mean_from_the_stack_with_no_layer": -0.955}, "r2SCAN": {"vacuum_step_hafnia_less_silica_eV": -0.386, "slab_gap_eV": 4.118, "highest_filled_state_shares": {"O": 0.94, "Si": 0.01, "Hf": 0.02, "Ba": 0.02, "Y": 0.01}, "lowest_empty_state_shares": {"O": 0.68, "Si": 0.16, "Hf": 0.02, "Ba": 0.11, "Y": 0.02}, "threshold_shift_V": -0.843, "largest_force_left_eV_per_angstrom": 1.255, "dopants": {"Ba": {"effective_coordination_number": 4.77, "oxygen_bond_angstrom": 2.629, "share_of_its_oxygens_on_Si": 0.38, "share_of_its_oxygens_on_Hf": 0.52}, "Y": {"effective_coordination_number": 4.8, "oxygen_bond_angstrom": 2.215, "share_of_its_oxygens_on_Si": 0.11, "share_of_its_oxygens_on_Hf": 0.67}}, "Si_O_Si_bridges": 45, "oxygens_on_one_Si": 6, "O_O_bonds": 0}, "structure_from_the_learned_potentials": {"cell_angstrom": [10.5, 10.5, 29.0], "elements": "O Si O O Si Si O O O O O Si O Si O Si O O Si O O O O Si Si O Si O Si O Si O O O Si Si O O Si O O O Si O Si O Si Si Si O O O Si Si O O O Si O O O O O O O Si O O O O O O O O O Hf Hf O O O O O O O O Hf O O O O O O O Hf O O O O O O Hf Hf O O O O Hf O Hf Hf O O O Hf Hf O O O O Hf O O O Hf O Hf O O O Hf Hf Hf O Hf O Hf O Hf Hf Hf Hf O O Hf Ba O O Ba O O O Y O O Ba O Ba O Ba Y Ba", "tags": "10000011001001100010110110111100101010111001000100110000111000100000101021221112222212211222121221111221111112211112122111212222222222111122111111111111111111111", "positions_angstrom": [[8.248, 9.404, 9.389], [5.124, 1.172, 6.037], [5.323, 3.706, 8.375], [8.865, 1.651, 5.74], [7.66, 2.62, 6.259], [10.136, 1.412, 6.71], [7.996, 1.423, 11.736], [3.794, 0.346, 10.402], [8.237, 4.099, 6.007], [4.528, 6.225, 8.381], [9.659, 2.509, 13.228], [8.641, 9.618, 7.867], [7.549, 8.554, 5.016], [3.77, 1.044, 11.908], [3.192, 2.528, 11.679], [0.167, 6.698, 8.401], [8.772, 8.165, 7.165], [3.753, 8.69, 8.842], [2.922, 10.027, 9.28], [9.89, 0.076, 7.589], [9.273, 3.287, 10.462], [5.38, 1.264, 12.363], [0.75, 8.021, 7.605], [9.71, 7.529, 11.371], [0.344, 10.346, 10.896], [2.434, 0.303, 7.901], [7.284, 8.61, 10.401], [8.024, 7.451, 11.254], [2.44, 3.796, 10.946], [3.483, 4.429, 9.852], [5.025, 7.752, 8.426], [9.002, 6.321, 5.197], [6.153, 1.707, 10.024], [10.246, 2.674, 7.739], [10.038, 0.891, 13.595], [6.013, 2.256, 8.572], [0.549, 0.523, 12.347], [3.163, 4.462, 6.978], [10.378, 2.575, 9.467], [2.252, 4.869, 12.082], [6.581, 9.758, 11.309], [3.552, 1.296, 5.657], [1.809, 5.321, 6.676], [3.229, 0.247, 13.164], [9.44, 5.14, 6.225], [1.423, 5.681, 8.229], [2.34, 0.419, 6.291], [8.639, 2.923, 11.956], [8.935, 7.883, 5.557], [7.305, 10.165, 7.143], [1.61, 9.648, 10.153], [0.412, 0.757, 14.945], [4.047, 4.688, 8.37], [1.264, 8.144, 6.056], [5.156, 1.198, 7.675], [0.493, 4.634, 5.955], [6.122, 7.814, 9.607], [6.568, 0.885, 11.328], [10.326, 1.009, 9.895], [9.471, 5.82, 7.703], [0.996, 1.225, 5.886], [10.416, 8.448, 5.152], [7.598, 3.993, 12.479], [2.024, 6.709, 5.809], [6.22, 2.295, 5.547], [6.49, 9.203, 6.094], [7.465, 2.416, 7.863], [5.609, 8.139, 6.95], [10.29, 6.959, 9.932], [2.268, 9.375, 5.769], [1.278, 3.204, 9.957], [5.518, 10.246, 5.36], [4.473, 5.072, 23.934], [2.911, 3.325, 18.216], [6.958, 10.321, 22.167], [8.433, 3.321, 23.554], [9.861, 6.801, 19.872], [5.664, 8.627, 20.32], [3.261, 6.935, 17.884], [1.708, 3.318, 22.168], [4.475, 8.57, 23.931], [6.955, 3.322, 22.171], [9.68, 3.33, 21.966], [4.476, 1.571, 23.932], [0.442, 5.027, 20.331], [5.843, 5.072, 22.461], [4.433, 10.323, 21.974], [6.917, 8.525, 16.589], [8.037, 2.992, 18.767], [1.708, 6.818, 22.17], [2.033, 1.566, 23.981], [9.728, 1.573, 23.92], [0.019, 1.582, 20.243], [0.594, 5.068, 22.453], [8.627, 8.266, 19.236], [7.287, 8.572, 23.982], [2.032, 5.066, 23.983], [2.979, 1.548, 19.934], [3.132, 8.476, 19.971], [4.231, 8.895, 15.306], [1.846, 1.54, 18.141], [0.597, 8.567, 22.451], [4.429, 6.823, 21.976], [5.601, 5.021, 20.342], [7.97, 0.14, 18.878], [3.107, 5.182, 19.826], [6.595, 1.579, 18.336], [2.854, 10.225, 18.2], [6.806, 8.785, 18.551], [0.598, 1.567, 22.45], [7.288, 1.57, 23.981], [1.465, 8.584, 16.23], [6.793, 1.716, 16.392], [9.718, 10.207, 19.771], [4.139, 3.343, 19.874], [2.033, 8.569, 23.982], [5.455, 10.33, 18.298], [6.957, 6.821, 22.172], [1.71, 10.318, 22.165], [1.792, 5.048, 18.091], [0.544, 6.77, 18.264], [4.722, 5.807, 14.535], [9.726, 5.073, 23.927], [9.714, 3.451, 19.789], [9.728, 8.569, 23.922], [8.434, 6.819, 23.555], [4.428, 3.326, 21.976], [9.68, 6.822, 21.966], [7.286, 5.071, 23.984], [3.178, 3.317, 23.56], [8.434, 10.319, 23.552], [5.845, 1.57, 22.46], [9.684, 10.322, 21.966], [3.18, 10.317, 23.558], [0.44, 8.598, 20.294], [6.847, 4.9, 18.55], [5.552, 1.599, 20.286], [4.306, 6.817, 19.813], [3.18, 6.817, 23.56], [5.846, 8.571, 22.459], [4.128, 10.303, 19.852], [8.533, 5.326, 19.565], [0.348, 3.379, 18.128], [1.861, 8.459, 18.179], [4.222, 3.518, 15.852], [7.146, 5.017, 16.663], [2.643, 1.545, 16.361], [5.612, 5.374, 12.207], [9.864, 9.143, 11.255], [5.456, 3.367, 18.303], [2.023, 4.979, 16.204], [2.485, 10.264, 15.165], [10.284, 6.947, 12.703], [8.718, 0.021, 13.935], [9.496, 9.17, 15.978], [5.889, 6.825, 18.442], [8.825, 3.3, 15.815], [0.32, 10.364, 18.149], [6.186, 10.389, 14.654], [5.036, 7.171, 16.168], [1.856, 6.351, 14.011]]}, "structure_after_r2SCAN": {"cell_angstrom": [10.5, 10.5, 29.0], "elements": "O Si O O Si Si O O O O O Si O Si O Si O O Si O O O O Si Si O Si O Si O Si O O O Si Si O O Si O O O Si O Si O Si Si Si O O O Si Si O O O Si O O O O O O O Si O O O O O O O O O Hf Hf O O O O O O O O Hf O O O O O O O Hf O O O O O O Hf Hf O O O O Hf O Hf Hf O O O Hf Hf O O O O Hf O O O Hf O Hf O O O Hf Hf Hf O Hf O Hf O Hf Hf Hf Hf O O Hf Ba O O Ba O O O Y O O Ba O Ba O Ba Y Ba", "tags": "10000011001001100010110110111100101010111001000100110000111000100000101021221112222212211222121221111221111112211112122111212222222222111122111111111111111111111", "positions_angstrom": [[8.284, 9.447, 9.4], [5.124, 1.172, 6.037], [5.323, 3.706, 8.375], [8.865, 1.651, 5.74], [7.66, 2.62, 6.259], [10.136, 1.412, 6.71], [8.003, 1.445, 11.948], [3.93, 0.593, 10.095], [8.237, 4.099, 6.007], [4.528, 6.225, 8.381], [9.977, 2.531, 13.078], [8.641, 9.618, 7.867], [7.549, 8.554, 5.016], [3.809, 1.084, 11.677], [3.136, 2.558, 11.69], [0.167, 6.698, 8.401], [8.772, 8.165, 7.165], [3.753, 8.69, 8.842], [2.985, 10.07, 9.243], [9.89, 0.076, 7.589], [9.318, 3.219, 10.415], [5.351, 1.421, 12.288], [0.75, 8.021, 7.605], [9.715, 7.585, 11.35], [0.496, 10.369, 10.979], [2.434, 0.303, 7.901], [7.27, 8.709, 10.393], [8.022, 7.567, 11.261], [2.368, 3.77, 10.861], [3.509, 4.438, 9.862], [5.025, 7.752, 8.426], [9.002, 6.321, 5.197], [6.343, 1.856, 10.04], [10.246, 2.674, 7.739], [10.499, 1.057, 13.735], [6.013, 2.256, 8.572], [0.829, 0.502, 12.415], [3.163, 4.462, 6.978], [10.425, 2.508, 9.433], [1.79, 4.849, 11.833], [6.576, 9.878, 11.269], [3.552, 1.296, 5.657], [1.809, 5.321, 6.676], [3.288, -0.139, 12.55], [9.44, 5.14, 6.225], [1.423, 5.681, 8.229], [2.34, 0.419, 6.291], [8.827, 2.889, 11.964], [8.935, 7.883, 5.557], [7.305, 10.165, 7.143], [1.754, 9.682, 10.213], [0.967, 1.368, 15.009], [4.047, 4.688, 8.37], [1.264, 8.144, 6.056], [5.156, 1.198, 7.675], [0.493, 4.634, 5.955], [6.139, 7.86, 9.596], [6.6, 1.006, 11.355], [10.382, 0.966, 9.955], [9.471, 5.82, 7.703], [0.996, 1.225, 5.886], [10.416, 8.448, 5.152], [7.909, 4.034, 12.56], [2.024, 6.709, 5.809], [6.22, 2.295, 5.547], [6.49, 9.203, 6.094], [7.465, 2.416, 7.863], [5.609, 8.139, 6.95], [10.251, 6.989, 9.915], [2.268, 9.375, 5.769], [1.379, 3.084, 9.753], [5.518, 10.246, 5.36], [4.536, 5.251, 23.092], [2.953, 3.499, 17.282], [7.021, 10.5, 21.324], [8.496, 3.5, 22.711], [9.967, 6.965, 19.043], [5.73, 8.843, 19.49], [3.301, 7.064, 17.171], [1.771, 3.497, 21.325], [4.539, 8.749, 23.088], [7.018, 3.501, 21.329], [9.743, 3.508, 21.124], [4.539, 1.75, 23.089], [0.535, 5.223, 19.506], [5.906, 5.251, 21.619], [4.496, 10.502, 21.132], [7.267, 8.485, 15.911], [8.111, 3.233, 18.016], [1.771, 6.996, 21.328], [2.096, 1.745, 23.139], [9.791, 1.752, 23.077], [0.053, 1.788, 19.432], [0.658, 5.247, 21.61], [8.704, 8.492, 18.653], [7.35, 8.751, 23.14], [2.096, 5.244, 23.14], [3.028, 1.651, 18.89], [3.21, 8.717, 19.143], [4.676, 8.889, 14.656], [2.07, 1.687, 16.89], [0.661, 8.746, 21.608], [4.492, 7.002, 21.133], [5.673, 5.221, 19.525], [8.111, 0.355, 18.079], [3.195, 5.298, 19.004], [6.731, 1.796, 17.586], [3.072, 10.296, 17.141], [6.965, 8.972, 17.823], [0.661, 1.746, 21.608], [7.352, 1.749, 23.139], [1.65, 8.631, 15.451], [6.955, 2.09, 15.672], [9.851, 10.402, 18.953], [4.128, 3.452, 19.011], [2.096, 8.748, 23.139], [5.647, 10.504, 17.396], [7.02, 7.0, 21.329], [1.774, 10.497, 21.322], [1.981, 5.307, 17.185], [0.545, 6.93, 17.338], [5.011, 5.988, 13.582], [9.789, 5.252, 23.085], [9.867, 3.637, 18.912], [9.791, 8.748, 23.08], [8.497, 6.998, 22.712], [4.491, 3.505, 21.134], [9.744, 7.001, 21.123], [7.349, 5.25, 23.142], [3.242, 3.496, 22.718], [8.497, 10.498, 22.709], [5.908, 1.749, 21.617], [9.747, 10.5, 21.123], [3.243, 10.496, 22.715], [0.587, 8.726, 19.447], [6.881, 5.086, 17.848], [5.594, 1.74, 19.447], [4.351, 6.995, 19.0], [3.243, 6.996, 22.718], [5.909, 8.75, 21.617], [4.244, 10.491, 18.938], [8.649, 5.55, 18.619], [0.4, 3.656, 17.209], [1.878, 8.693, 17.482], [4.647, 3.686, 14.948], [6.964, 5.332, 15.905], [3.48, 1.612, 15.506], [6.099, 5.391, 11.541], [9.968, 9.183, 11.281], [5.52, 3.54, 17.537], [2.344, 5.251, 15.324], [3.002, 10.155, 14.698], [10.204, 6.991, 12.712], [9.309, 0.054, 14.101], [9.715, 8.21, 15.047], [5.969, 7.033, 17.712], [8.952, 3.757, 15.236], [0.588, 10.446, 17.453], [6.689, 10.481, 14.408], [5.446, 7.117, 15.431], [2.43, 6.718, 13.32]]}, "run_times": ["melt and quench of 2 cells with the learned potential PET-MAD, 64 runs (161 atoms): 1,936 to 6,638 s each on 4 vCPUs (AMD EPYC, Intel Xeon).", "r²SCAN relaxation, 128 runs (161 atoms): 107 to 960 s each on 16 vCPUs (AMD EPYC, Intel Xeon).", "HSE06 single point, 4 runs (161 atoms): 423 to 945 s each on 16 vCPUs (AMD EPYC, Intel Xeon)."]}